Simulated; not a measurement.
{"subject": "A step of wet etching: the Si–O bond of Si(OSiH₃)(OH)₂–OSiH₃, attacked in water by HF, with 3 further water molecules", "context": "The cluster is a free molecule that stands for one site of SiO₂, with no lattice to hold it. The etchant is met in dilute HF. Clusters and etchants are crossed systematically, so this needn't be a workable etch, and one step's rate isn't a film's etch rate.", "cluster_smiles": "O[Si:1](O)(O[SiH3])[O:2][SiH3]", "etchant_smiles": "[FH:3]", "numbered_atoms": "1 is the centre, 2 leaves it, and 3 or an atom like it attacks. Protons on N, O, S and halogens are free to move, so the names are of the starting forms.", "total_charge": 0, "method": {"search": "A learned potential (OrbMol-v2), with a correction for the solvent that we fitted to DFT, searched at random for the complexes, intermediates and saddles, with protons passing directly or by way of the other molecules. It kept only paths on which the named etchant breaks the named bond, though a water may bind the centre too, and which leave the cluster's other bonds whole. So an attack by another of the molecules, on another bond or on a capping group may be faster. Most of that search ran on a quicker network that we taught to copy the potential, which then refined the lowest. All structures are closed shells, so no path by way of radicals, or of the solid's own electrons and holes, was searched.", "structures_and_vibrations": "B3LYP-D4 in PySCF, in a C-PCM continuum of water with SMD's radii (but at least 2 Å for metals), then converged the lowest candidates, followed each saddle downhill to both its ends by relaxations in short steps, and gave the vibrations, by differences of its forces. Its basis is def2-SVP on H to F, and def2-TZVP on heavier atoms without the main groups' f functions, with diffuse functions on N, chalcogens and halogens. Every structure, vibration and energy here is from DFT or beyond. ", "energies": "Final energies are single points by PySCF, in the def2-TZVPD basis with density fitting, in SMD's continuum of water at 25 °C, with SMD18's radii for Br and I and at least 2 Å for each metal. Elements past Kr have def2's scalar-relativistic core potentials, and there is no other relativity, no spin–orbit coupling and no counterpoise correction. The second continuum is C-PCM, with 1.2 times the van der Waals radii (1.32 Å for H, and at least 2.4 Å for metals) and no surface tensions. The values in a vacuum are on the same structures. There most ions with two or more negative charges don't bind their last electrons, which only the basis holds in. CCSD(T) is a composite estimate of its basis limit in a vacuum, with ωB97M-V's solvation energy added: Hartree–Fock in quadruple zeta, MP2's correlation extrapolated from triple and quadruple zeta (both by PySCF), and Psi4's DLPNO-CCSD(T) less its local MP2 in triple zeta, with its normal cut-offs, but for a tight one on pairs and looser ones on triples. The bases are jun-cc-pV(n+d)Z for H, B to F and Al to Cl, cc-pwCVnZ for the d block, and aug-cc-pwCVnZ less its highest diffuse shell for the heavier p block, with core potentials from Cu on. The d block's outer cores and the heavier p block's d shells are correlated, and other cores are frozen. On 14 small reactions of ours, the local approximation was 0.014 eV (0.6% of their mean size) from canonical CCSD(T) on average, and at most 0.04 eV (3%), and bound every complex a little too weakly.", "charges_and_bond_orders": "Charges, Wiberg's bond orders (both in intrinsic atomic orbitals) and frontier levels are ωB97M-V's in SMD. Atoms are numbered by their lines in that point's own structure, and angles are in degrees.", "free_energies": "A free energy adds to each method's energy the zero-point and thermal terms of a rigid rotor and harmonic oscillator, with Grimme's free-rotor entropy for soft modes, at 1 mol/L. Each state is the lowest arrangement that was found for it, with no symmetry number or entropy of conformers, so values are for one bond. Changes of conformer and of hydrogen bonds, the moves of protons away from an intermediate's centre or within the reactants' and products' complexes, and a metal's uptake of water are all taken to be fast.", "barriers_and_rates": "The barrier is the largest rise in free energy along the path, from the separate reactants, their complex, or any intermediate that is reached before that rise's top. B3LYP-D4, with estimated thermal terms, judges which minima off the path are so reached. But where such a minimum seemed deep enough to raise the barrier, and its way in lay within about 30 kJ/mol of that top, ωB97M-V at 25 °C settles it for all methods. Every method's barrier is along the path that is lowest by ωB97M-V, which needn't be its own lowest. Rates are Eyring's, with no tunnelling or recrossing. The continuum is that of pure water at 25 °C at every temperature, which is a rough stand-in for a hot or concentrated bath, and its own entropy is counted in the energy. Bringing molecules together costs a gas's entropy here, so a barrier from the separate reactants probably grows too fast with temperature, by roughly 15 kJ/mol in 100 K, and these rates give no reliable activation energy."}, "known_errors": "These calculations missed their check against measurements, in every method. On 31 measured rates of molecules in water, ωB97M-V's barriers are 13 kJ/mol (17%) off on average, which is over a hundredfold in rate. It orders 49 of 53 clearly different pairs of molecules' rates rightly, but its differences are about as far off as the measured ones are large. Against 19 etch rates of Si, Ge and their compounds, each taken as one site's barrier, it's 27 kJ/mol (30%) off, and orders only 16 of 21 clear pairs rightly, so it doesn't predict selectivities. Its 22 activation energies are 30 kJ/mol (51%) too low on average. No molecule tested an oxidation, fluoride's attack on Si, or any bond of Si or Ge but Si–O, and nothing tested HfO₂, ZrO₂, a low-k film or any III–V compound but AlN. For Si–O bonds, ωB97M-V's barriers are 13 kJ/mol (19%) too high on average for four methylsiloxanes with H₃O⁺ and OH⁻, but 30 (30%) too low against six etch rates of silica. In our own tests, three new searches in place of the one, with an earlier and less thorough way of following them up, moved 102 barriers by 4 kJ/mol (6%) on average, 13 of them by over 10, and by at most 26. Converging and vibrating the structures again in a triple-zeta basis on every atom moved 21 smaller cases' barriers by 1.2 kJ/mol (1.4%) on average, and by at most 4. The forces leave out the grid's response. Adding it, on a finer grid, moved 34 structures' free energies by 0.3 kJ/mol on average (0.4% of a typical barrier), and by at most 3.", "separate_reactants": {"about": "The zero of every level is the cluster alone at 1 mol/L, and the etchant together with its waters at 1 mol/L, each in the continuum.", "cluster": {"centre": "Si2", "centre's_charge": 1.96, "centre's_neighbours": [{"atoms": "Si2–O6", "group": "O(Si), which leaves", "length_ang": 1.619, "bond_order": 0.73, "charge": -1.02, "hydrogen_bonds_accepted": 0}, {"atoms": "Si2–O1", "group": "OH", "length_ang": 1.633, "bond_order": 0.76, "charge": -0.91, "hydrogen_bonds_accepted": 0, "angle_from_the_leaving_atom": 105}, {"atoms": "Si2–O3", "group": "OH", "length_ang": 1.636, "bond_order": 0.75, "charge": -0.91, "hydrogen_bonds_accepted": 0, "angle_from_the_leaving_atom": 112}, {"atoms": "Si2–O4", "group": "O(Si)", "length_ang": 1.619, "bond_order": 0.72, "charge": -1.02, "hydrogen_bonds_accepted": 0, "angle_from_the_leaving_atom": 111}], "highest_filled_eV": -11.099, "lowest_empty_eV": 0.637, "imaginary_modes_counted_as_real_per_cm": ["16i"]}, "etchant_with_its_waters": {"molecules": "HF + 3 H₂O", "highest_filled_eV": -11.694}}, "mechanism": "associative: the centre takes a new group, and the bond breaks afterwards", "lowest_path_found": [{"point": "the reactants' complex", "molecules": "Si₃H₈O₄ + HF + 3 H₂O", "free_energy_at_25_C_kJ_per_mol": {"ωB97M-V": 18.9, "PBE0-D3(BJ)": 12.6, "r²SCAN-D4": 9.0, "LC-ωPBE-D3(BJ)": 17.9, "CCSD(T)": 26.2, "ωB97M-V in C-PCM": 25.0}, "energy_without_thermal_terms_by_ωB97M-V_kJ_per_mol": -38.4, "centre": "Si2", "centre's_charge": 1.94, "centre's_neighbours": [{"atoms": "Si2–O6", "group": "O(Si), which leaves", "length_ang": 1.624, "bond_order": 0.72, "charge": -1.02, "hydrogen_bonds_accepted": 0}, {"atoms": "Si2–O1", "group": "OH", "length_ang": 1.628, "bond_order": 0.78, "charge": -0.93, "hydrogen_bonds_accepted": 0, "angle_from_the_leaving_atom": 113}, {"atoms": "Si2–O3", "group": "OH", "length_ang": 1.636, "bond_order": 0.74, "charge": -0.91, "hydrogen_bonds_accepted": 1, "angle_from_the_leaving_atom": 107}, {"atoms": "Si2–O4", "group": "O(Si)", "length_ang": 1.624, "bond_order": 0.72, "charge": -1.02, "hydrogen_bonds_accepted": 0, "angle_from_the_leaving_atom": 107}]}, {"point": "saddle 1", "what": "Between the two ends of its descents, Si2–F8 forms, H20 moves from O11 to O9 and H25 moves from F8 to O11.", "unstable_mode_per_cm": "166i", "that_mode_mostly_changes": ["Si2–F8", "F8–H25"], "free_energy_at_25_C_kJ_per_mol": {"ωB97M-V": 55.1, "PBE0-D3(BJ)": 57.4, "r²SCAN-D4": 48.2, "LC-ωPBE-D3(BJ)": 57.2, "CCSD(T)": 67.6, "ωB97M-V in C-PCM": 63.7}, "energy_without_thermal_terms_by_ωB97M-V_kJ_per_mol": -10.6, "centre": "Si2", "centre's_charge": 1.9, "centre's_neighbours": [{"atoms": "Si2–O6", "group": "O(Si), which leaves", "length_ang": 1.646, "bond_order": 0.69, "charge": -1.02, "hydrogen_bonds_accepted": 0}, {"atoms": "Si2–O1", "group": "OH", "length_ang": 1.649, "bond_order": 0.75, "charge": -0.91, "hydrogen_bonds_accepted": 0, "angle_from_the_leaving_atom": 118}, {"atoms": "Si2–O3", "group": "OH", "length_ang": 1.667, "bond_order": 0.69, "charge": -0.88, "hydrogen_bonds_accepted": 1, "angle_from_the_leaving_atom": 117}, {"atoms": "Si2–O4", "group": "O(Si)", "length_ang": 1.675, "bond_order": 0.63, "charge": -1.03, "hydrogen_bonds_accepted": 0, "angle_from_the_leaving_atom": 99}, {"atoms": "Si2–F8", "group": "F", "length_ang": 2.11, "bond_order": 0.25, "charge": -0.62, "hydrogen_bonds_accepted": 1, "angle_from_the_leaving_atom": 83}], "other_changing_bonds": [{"atoms": "F8–H25", "length_ang": 1.319, "bond_order": 0.26}, {"atoms": "O9–H20", "length_ang": 1.469, "bond_order": 0.22}, {"atoms": "O11–H20", "length_ang": 1.05, "bond_order": 0.61}, {"atoms": "O11–H25", "length_ang": 1.077, "bond_order": 0.56}]}, {"point": "intermediate 1", "what": "an adduct", "molecules": "Si₃H₈O₄F⁻ + H₃O⁺ + 2 H₂O", "free_energy_at_25_C_kJ_per_mol": {"ωB97M-V": 44.4, "PBE0-D3(BJ)": 44.3, "r²SCAN-D4": 35.5, "LC-ωPBE-D3(BJ)": 47.1, "CCSD(T)": 51.8, "ωB97M-V in C-PCM": 49.6}, "energy_without_thermal_terms_by_ωB97M-V_kJ_per_mol": -35.3, "centre": "Si2", "centre's_charge": 1.91, "centre's_neighbours": [{"atoms": "Si2–O6", "group": "O(Si), which leaves", "length_ang": 1.668, "bond_order": 0.66, "charge": -1.01, "hydrogen_bonds_accepted": 0}, {"atoms": "Si2–O1", "group": "OH", "length_ang": 1.686, "bond_order": 0.68, "charge": -0.88, "hydrogen_bonds_accepted": 1, "angle_from_the_leaving_atom": 120}, {"atoms": "Si2–O3", "group": "OH", "length_ang": 1.685, "bond_order": 0.68, "charge": -0.87, "hydrogen_bonds_accepted": 1, "angle_from_the_leaving_atom": 120}, {"atoms": "Si2–O4", "group": "O(Si)", "length_ang": 1.768, "bond_order": 0.51, "charge": -0.98, "hydrogen_bonds_accepted": 1, "angle_from_the_leaving_atom": 90}, {"atoms": "Si2–F8", "group": "F", "length_ang": 1.746, "bond_order": 0.48, "charge": -0.65, "hydrogen_bonds_accepted": 0, "angle_from_the_leaving_atom": 90}]}, {"point": "saddle 2", "what": "Between the two ends of its descents, H22 moves from O9 to O6.", "unstable_mode_per_cm": "437i", "that_mode_mostly_changes": ["O6–H22", "O9–H22"], "free_energy_at_25_C_kJ_per_mol": {"ωB97M-V": 43.2, "PBE0-D3(BJ)": 43.8, "r²SCAN-D4": 35.0, "LC-ωPBE-D3(BJ)": 43.6, "CCSD(T)": 51.9, "ωB97M-V in C-PCM": 46.4}, "energy_without_thermal_terms_by_ωB97M-V_kJ_per_mol": -23.0, "note": "By ωB97M-V, with the thermal terms, it lies under a neighbouring minimum, and so is no barrier from that side.", "centre": "Si2", "centre's_charge": 1.91, "centre's_neighbours": [{"atoms": "Si2–O6", "group": "O(Si), which leaves", "length_ang": 1.815, "bond_order": 0.45, "charge": -0.92, "hydrogen_bonds_accepted": 1}, {"atoms": "Si2–O1", "group": "OH", "length_ang": 1.667, "bond_order": 0.72, "charge": -0.92, "hydrogen_bonds_accepted": 0, "angle_from_the_leaving_atom": 88}, {"atoms": "Si2–O3", "group": "OH", "length_ang": 1.678, "bond_order": 0.68, "charge": -0.88, "hydrogen_bonds_accepted": 1, "angle_from_the_leaving_atom": 88}, {"atoms": "Si2–O4", "group": "O(Si)", "length_ang": 1.664, "bond_order": 0.65, "charge": -1.01, "hydrogen_bonds_accepted": 0, "angle_from_the_leaving_atom": 88}, {"atoms": "Si2–F8", "group": "F", "length_ang": 1.725, "bond_order": 0.49, "charge": -0.64, "hydrogen_bonds_accepted": 0, "angle_from_the_leaving_atom": 180}], "other_changing_bonds": [{"atoms": "O6–H22", "length_ang": 1.244, "bond_order": 0.37}, {"atoms": "O9–H22", "length_ang": 1.172, "bond_order": 0.45}]}, {"point": "intermediate 2", "what": "an adduct", "molecules": "Si₃H₉O₄F + 3 H₂O", "free_energy_at_25_C_kJ_per_mol": {"ωB97M-V": 41.5, "PBE0-D3(BJ)": 45.6, "r²SCAN-D4": 39.9, "LC-ωPBE-D3(BJ)": 43.8, "CCSD(T)": 47.7, "ωB97M-V in C-PCM": 42.0}, "energy_without_thermal_terms_by_ωB97M-V_kJ_per_mol": -29.4, "centre": "Si2", "centre's_charge": 1.93, "centre's_neighbours": [{"atoms": "Si2–O6", "group": "OH(Si), which leaves", "length_ang": 1.878, "bond_order": 0.39, "charge": -0.85, "hydrogen_bonds_accepted": 0}, {"atoms": "Si2–O1", "group": "OH", "length_ang": 1.659, "bond_order": 0.73, "charge": -0.91, "hydrogen_bonds_accepted": 0, "angle_from_the_leaving_atom": 87}, {"atoms": "Si2–O3", "group": "OH", "length_ang": 1.67, "bond_order": 0.69, "charge": -0.88, "hydrogen_bonds_accepted": 1, "angle_from_the_leaving_atom": 87}, {"atoms": "Si2–O4", "group": "O(Si)", "length_ang": 1.656, "bond_order": 0.66, "charge": -1.01, "hydrogen_bonds_accepted": 0, "angle_from_the_leaving_atom": 85}, {"atoms": "Si2–F8", "group": "F", "length_ang": 1.703, "bond_order": 0.52, "charge": -0.63, "hydrogen_bonds_accepted": 0, "angle_from_the_leaving_atom": 179}]}, {"point": "saddle 3", "what": "Between the two ends of its descents, Si2–O6 breaks.", "unstable_mode_per_cm": "146i", "that_mode_mostly_changes": ["Si2–O6"], "free_energy_at_25_C_kJ_per_mol": {"ωB97M-V": 42.8, "PBE0-D3(BJ)": 50.0, "r²SCAN-D4": 43.7, "LC-ωPBE-D3(BJ)": 50.7, "CCSD(T)": 48.3, "ωB97M-V in C-PCM": 43.9}, "energy_without_thermal_terms_by_ωB97M-V_kJ_per_mol": -26.8, "centre": "Si2", "centre's_charge": 1.95, "centre's_neighbours": [{"atoms": "Si2–O6", "group": "OH(Si), which leaves", "length_ang": 2.275, "bond_order": 0.2, "charge": -0.86, "hydrogen_bonds_accepted": 0}, {"atoms": "Si2–O1", "group": "OH", "length_ang": 1.655, "bond_order": 0.71, "charge": -0.88, "hydrogen_bonds_accepted": 1, "angle_from_the_leaving_atom": 81}, {"atoms": "Si2–O3", "group": "OH", "length_ang": 1.62, "bond_order": 0.8, "charge": -0.92, "hydrogen_bonds_accepted": 0, "angle_from_the_leaving_atom": 86}, {"atoms": "Si2–O4", "group": "O(Si)", "length_ang": 1.634, "bond_order": 0.69, "charge": -1.01, "hydrogen_bonds_accepted": 0, "angle_from_the_leaving_atom": 79}, {"atoms": "Si2–F8", "group": "F", "length_ang": 1.653, "bond_order": 0.56, "charge": -0.61, "hydrogen_bonds_accepted": 0, "angle_from_the_leaving_atom": 176}]}, {"point": "the products' complex", "molecules": "Si₂H₅O₃F + SiH₄O + 3 H₂O", "free_energy_at_25_C_kJ_per_mol": {"ωB97M-V": 12.3, "PBE0-D3(BJ)": 10.9, "r²SCAN-D4": 8.5, "LC-ωPBE-D3(BJ)": 16.8, "CCSD(T)": 13.8, "ωB97M-V in C-PCM": 12.9}, "energy_without_thermal_terms_by_ωB97M-V_kJ_per_mol": -50.9, "centre": "Si2", "centre's_charge": 1.99, "centre's_neighbours": [{"atoms": "Si2–O6", "group": "OH(Si), which leaves", "length_ang": 3.814, "bond_order": 0, "charge": -0.9, "hydrogen_bonds_accepted": 1}, {"atoms": "Si2–O1", "group": "OH", "length_ang": 1.615, "bond_order": 0.8, "charge": -0.93, "hydrogen_bonds_accepted": 0}, {"atoms": "Si2–O3", "group": "OH", "length_ang": 1.618, "bond_order": 0.79, "charge": -0.94, "hydrogen_bonds_accepted": 0}, {"atoms": "Si2–O4", "group": "O(Si)", "length_ang": 1.62, "bond_order": 0.72, "charge": -1.02, "hydrogen_bonds_accepted": 0}, {"atoms": "Si2–F8", "group": "F", "length_ang": 1.61, "bond_order": 0.62, "charge": -0.59, "hydrogen_bonds_accepted": 0}], "imaginary_modes_counted_as_real_per_cm": ["6i"]}], "barrier": {"at_25_C_kJ_per_mol": {"ωB97M-V": 55.1, "PBE0-D3(BJ)": 57.4, "r²SCAN-D4": 48.2, "LC-ωPBE-D3(BJ)": 57.2, "CCSD(T)": 67.6, "ωB97M-V in C-PCM": 63.7}, "range_over_the_methods_kJ_per_mol": 19.4, "that_range_as_percent_of_ωB97M-V's_barrier": 35, "by_ωB97M-V_it_runs": "from the separate reactants to saddle 1", "its_parts_by_ωB97M-V_kJ_per_mol": {"energy_in_a_vacuum": 9.6, "the_continuum": -20.2, "zero_point_energy": 9.0, "thermal_enthalpy": -3.2, "minus_T_times_entropy": 59.9}, "the_same_rise_by_the_structures'_B3LYP-D4_kJ_per_mol": 63.1}, "rates": [{"celsius": 25, "barrier_by_ωB97M-V_kJ_per_mol": 55.1, "log10_of_the_rate_per_second_with_1_mol_per_L_of_etchant": {"ωB97M-V": 3.1, "PBE0-D3(BJ)": 2.7, "r²SCAN-D4": 4.4, "LC-ωPBE-D3(BJ)": 2.8, "CCSD(T)": 1.0, "ωB97M-V in C-PCM": 1.6}, "log10_of_the_dilute_rate_constant_from_the_separate_reactants_by_ωB97M-V_L_per_mol_s": 3.1}, {"celsius": 80, "barrier_by_ωB97M-V_kJ_per_mol": 66.4, "log10_of_the_rate_per_second_with_1_mol_per_L_of_etchant": {"ωB97M-V": 3.0, "PBE0-D3(BJ)": 2.7, "r²SCAN-D4": 4.1, "LC-ωPBE-D3(BJ)": 2.7, "CCSD(T)": 1.2, "ωB97M-V in C-PCM": 1.8}}], "net_reaction": {"about": "That bond's reaction with the neutral reagent, between separate molecules in the continuum with no explicit water, each at 1 mol/L but for water, which is pure. Against eight measured equilibria, ωB97M-V's net reactions are 28 kJ/mol (109%) too favourable for the four in which HF replaces a borate's OH, and 6 (47%) off on average for the rest. Against the NBS tables (Wagman et al., J. Phys. Chem. Ref. Data 11, Suppl. 2, 1982), ωB97M-V in SMD hydrates a lone HF 14 kJ/mol (43%) too weakly, and a water 4 kJ/mol (16%) too strongly, which by itself makes the side with HF too high.", "smiles": "F + O[Si](O)(O[SiH3])O[SiH3] >> O[SiH3] + O[Si](O)(F)O[SiH3]", "free_energy_at_25_C_kJ_per_mol": {"ωB97M-V": -26.8, "PBE0-D3(BJ)": -24.6, "r²SCAN-D4": -29.7, "LC-ωPBE-D3(BJ)": -23.0, "CCSD(T)": -25.6, "ωB97M-V in C-PCM": -24.1}, "energy_without_thermal_terms_by_ωB97M-V_kJ_per_mol": -21.8}, "other_saddles_or_held_points": {"about": "These are the structures' own B3LYP-D4 energies, with no thermal terms, above the reactants' complex. None is on the paths above.", "list": [{"between": ["intermediate 1", "an adduct"], "is_a_saddle": true, "energy_kJ_per_mol": 28.1, "changing_bonds_ang": ["O–H 1.27", "O–H 1.15"]}, {"between": ["the reactants' complex", "an adduct"], "is_a_saddle": true, "energy_kJ_per_mol": 53.5, "changing_bonds_ang": ["Si–F 2.05", "F–H 1.35", "O–H 1.06", "O–H 1.05", "O–H 1.46"]}]}, "starts_in_the_search": 9525, "series": ["Si–OSiH₃, with OH or OSiH₃ on the centre, in which what changes is the number of OSiH₃ groups on the centre", "Si(OSiH₃)–OSiH₃, with OH or F on the centre, in which what changes is the number of F groups on the centre", "Si(OSiH₃)(OH)₂–OSiH₃ with each etchant"], "structures_ang": {"the separate cluster": ["O -2.441 0.734 0.450", "Si -0.810 0.674 0.385", "O -0.113 2.071 0.872", "O -0.294 0.429 -1.129", "Si 0.935 0.482 -2.228", "O -0.396 -0.566 1.340", "Si 0.429 -1.984 1.510", "H -2.897 1.464 0.005", "H -0.295 2.407 1.763", "H 0.892 1.777 -2.947", "H 2.237 0.339 -1.533", "H 0.745 -0.633 -3.183", "H 1.373 -1.848 2.644", "H 1.174 -2.278 0.263", "H -0.540 -3.069 1.789"], "the reactants' complex": ["O -0.949 -0.158 1.626", "Si -0.524 -0.927 0.255", "O 1.101 -0.938 0.062", "O -1.121 -2.434 0.350", "Si -1.987 -3.593 -0.443", "O -1.155 -0.242 -1.075", "Si -1.672 1.059 -1.937", "F 0.760 1.782 2.349", "O 2.549 -0.299 2.204", "O 2.130 1.239 -1.282", "O 1.085 2.981 0.353", "H -0.387 0.589 1.936", "H 1.672 -0.822 0.874", "H -2.205 -4.713 0.500", "H -3.291 -3.041 -0.883", "H -1.229 -4.070 -1.625", "H -1.633 2.278 -1.092", "H -3.058 0.808 -2.392", "H -0.786 1.242 -3.111", "H 0.223 3.275 0.013", "H 2.475 -0.883 2.974", "H 2.008 0.490 2.426", "H 1.843 1.281 -2.207", "H 1.777 0.387 -0.930", "H 0.909 2.368 1.393", "H 1.465 2.341 -0.337"], "saddle 1": ["O -1.592 1.884 1.907", "Si -0.910 0.870 0.800", "O -1.540 -0.654 0.557", "O -1.560 1.577 -0.573", "Si -2.573 1.254 -1.813", "O 0.690 1.066 0.464", "Si 1.516 1.646 -0.838", "F -0.155 -0.054 2.540", "O 2.247 -1.835 -0.177", "O -0.137 -2.042 -1.406", "O 1.925 -1.206 2.239", "H -1.343 1.681 2.821", "H -1.398 -1.258 1.302", "H -3.925 0.878 -1.324", "H -2.686 2.477 -2.645", "H -2.052 0.148 -2.658", "H 1.167 0.902 -2.071", "H 2.959 1.474 -0.552", "H 1.233 3.088 -1.043", "H 2.042 -1.493 1.237", "H 2.701 -2.687 -0.269", "H 1.381 -1.934 -0.664", "H -0.170 -1.509 -2.216", "H -0.721 -1.567 -0.771", "H 0.988 -0.691 2.372", "H 1.910 -2.013 2.782"], "intermediate 1": ["O 0.309 -0.682 1.633", "Si -0.509 -0.806 0.164", "O 0.309 -1.303 -1.223", "O -0.123 0.879 -0.203", "Si -1.208 2.103 -0.448", "O -2.137 -0.447 0.089", "Si -3.549 -1.262 0.300", "F -0.881 -2.473 0.526", "O 2.345 1.434 -0.321", "O 2.762 0.427 1.994", "O 2.761 -0.444 -2.013", "H 0.286 -1.508 2.140", "H 0.289 -2.264 -1.341", "H -2.072 1.873 -1.629", "H -0.383 3.312 -0.708", "H -2.048 2.368 0.744", "H -3.653 -1.820 1.671", "H -4.645 -0.283 0.097", "H -3.697 -2.359 -0.687", "H 2.659 0.754 -1.021", "H 2.659 1.101 0.597", "H 1.319 1.269 -0.285", "H 2.751 1.073 2.717", "H 1.854 0.025 1.978", "H 2.749 -0.162 -2.941", "H 1.853 -0.803 -1.829"], "saddle 2": ["O 0.130 -1.627 1.972", "Si -0.362 -1.334 0.406", "O -1.608 -0.249 0.107", "O 0.462 -1.982 -0.885", "Si 0.326 -3.282 -1.883", "O 0.796 0.062 0.363", "Si 1.905 0.364 -0.848", "F -1.470 -2.656 0.441", "O 0.716 1.630 2.199", "O -1.391 2.232 -0.976", "O -0.662 3.571 1.238", "H -0.344 -2.357 2.395", "H -2.485 -0.656 0.054", "H -0.978 -3.281 -2.590", "H 0.475 -4.552 -1.132", "H 1.419 -3.177 -2.879", "H 2.476 1.691 -0.509", "H 2.998 -0.633 -0.858", "H 1.261 0.444 -2.176", "H -0.104 4.325 0.991", "H 0.241 1.241 2.953", "H 0.745 0.853 1.322", "H -1.492 1.315 -0.616", "H -2.259 2.461 -1.340", "H -0.962 3.163 0.379", "H 0.169 2.435 1.873"], "intermediate 2": ["O -1.144 -0.475 2.411", "Si -1.350 0.092 0.866", "O -1.461 -0.983 -0.407", "O -1.133 1.699 0.533", "Si -2.061 3.049 0.351", "O 0.514 -0.037 0.674", "Si 1.539 1.226 0.210", "F -3.039 0.236 1.017", "O 0.235 -1.209 -2.552", "O 2.251 -2.743 -1.557", "O 1.503 -2.316 0.973", "H -1.972 -0.604 2.896", "H -2.369 -1.220 -0.651", "H -2.794 3.355 1.603", "H -1.139 4.164 0.033", "H -3.028 2.877 -0.759", "H 1.169 1.734 -1.125", "H 2.873 0.585 0.149", "H 1.545 2.295 1.225", "H 0.484 -0.314 -2.828", "H -0.373 -1.083 -1.784", "H 0.939 -0.986 0.829", "H 1.573 -2.153 -1.979", "H 3.107 -2.339 -1.767", "H 1.866 -2.536 0.067", "H 2.264 -2.316 1.574"], "saddle 3": ["O -1.534 -0.857 -1.120", "Si -1.372 0.491 -0.175", "O -0.431 1.698 -0.704", "O -1.549 0.287 1.437", "Si -2.616 0.580 2.661", "O 0.571 -0.567 0.357", "Si 1.110 -0.626 1.935", "F -2.832 1.192 -0.504", "O 0.207 -1.412 -3.237", "O 2.293 -0.850 -1.646", "O 2.258 1.827 -0.931", "H -2.409 -0.948 -1.532", "H 0.560 1.670 -0.697", "H -1.959 0.165 3.920", "H -3.856 -0.207 2.456", "H -2.949 2.024 2.719", "H 0.286 -1.563 2.727", "H 2.508 -1.121 1.887", "H 1.094 0.719 2.552", "H 1.238 -0.733 -0.368", "H 0.041 -0.758 -3.933", "H -0.445 -1.205 -2.529", "H 2.946 -1.565 -1.608", "H 1.635 -1.096 -2.350", "H 2.737 1.944 -0.097", "H 2.468 0.911 -1.218"], "the products' complex": ["O -1.278 -0.716 1.846", "Si -2.011 -0.222 0.495", "O -1.733 -1.129 -0.815", "O -1.730 1.350 0.223", "Si -1.933 2.608 -0.830", "O 1.734 0.444 0.226", "Si 1.682 1.970 0.867", "F -3.587 -0.374 0.788", "O 0.687 -0.858 -1.899", "O 1.238 -3.283 -0.654", "O 1.159 -1.783 1.582", "H -0.381 -1.145 1.797", "H -0.863 -1.029 -1.293", "H -1.069 2.406 -2.017", "H -3.352 2.677 -1.253", "H -1.552 3.852 -0.128", "H 1.183 2.869 -0.197", "H 3.041 2.412 1.273", "H 0.790 2.018 2.049", "H 1.135 -0.251 -1.259", "H 0.824 -0.489 -2.784", "H 1.627 -0.346 0.822", "H 0.471 -3.867 -0.762", "H 1.060 -2.517 -1.245", "H 1.201 -2.449 0.842", "H 1.659 -2.150 2.327"]}, "run_times": ["search by a learned potential (OrbMol-v2) plus a model of solvation (26 atoms): 809 s on 32 vCPUs (AMD EPYC).", "convergence of saddles, with the descents to their ends, by B3LYP-D4 in C-PCM water, in PySCF, 5 runs (26 atoms): 408 to 838 s each on 8 vCPUs (AMD EPYC).", "relaxation of the lowest candidates by B3LYP-D4 in C-PCM water, in PySCF, 6 runs (26 atoms): 73 to 616 s each on 8 vCPUs (AMD EPYC, Intel Xeon).", "vibrations by B3LYP-D4 in C-PCM water, in PySCF, 8 runs (15 to 26 atoms): 145 to 1,239 s each on 16 vCPUs (AMD EPYC, Intel Xeon).", "def2-TZVPD single points in PySCF, in four functionals in SMD water, and in ωB97M-V also in C-PCM and a vacuum, 16 runs (2 to 26 atoms): 11 to 1,062 s each on 4 vCPUs (AMD EPYC, Intel Xeon).", "search by a learned potential (OrbMol-v2) plus a model of solvation, 4 runs (11 to 15 atoms): 97 to 238 s each on 16 vCPUs (AMD EPYC).", "relaxation of the lowest candidates by B3LYP-D4 in C-PCM water, in PySCF, 9 runs (2 to 15 atoms): 12 to 315 s each on 4 vCPUs (AMD EPYC, Intel Xeon).", "vibrations by B3LYP-D4 in C-PCM water, in PySCF, 5 runs (2 to 11 atoms): 7 to 245 s each on 4 vCPUs (AMD EPYC, Intel Xeon).", "search by a learned potential (OrbMol-v2) plus a model of solvation, 2 runs (2 to 6 atoms): 11 to 18 s each on 4 vCPUs (AMD EPYC)."]}